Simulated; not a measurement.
{"formula": "Ca3IrO6", "space_group": "R-3", "property": "refractive index and optical absorption", "method": {"name": "r²SCAN by independent particles, moved to HSE06's gap, without excitons, local fields, phonons or spin–orbit coupling", "program": "dft", "known_error": "We have no test on magnets, and in our tests on 54 other crystals with direct gaps over 1.2 eV, it missed the refractive index measured below the gap by 3% on average."}, "notes": ["Spin–orbit coupling, which is left out, may change the gap and this spectrum.", "The onsets share the error of HSE06's gap. In our one test on a magnet of a 4d or 5d metal HSE06's gap was about 2 eV wider than the measured one, and in 44 magnetic insulators of 3d metals it missed by 0.7 eV on average.", "Coordinates of k are in the reciprocal axes of the conventional cell.", "The remaining notes are on the crystal's structure and ground state.", "With spin–orbit coupling a gap in r²SCAN is usually too narrow, so it needn't be nearer the real one than the gap without.", "The magnetic orders were compared without spin–orbit coupling, which is strong on Ir, and can change which is lowest.", "r²SCAN can choose the wrong magnetic order, or give one to a crystal that really has none."], "caution": "Some of these results are doubtful; see the notes after them.", "values": {"refractive_index_at_long_wavelengths": 2.21, "electronic_permittivity": 4.87, "refractive_index_at_589_nm": 2.51, "refractive_index_at_589_nm_by_polarisation": {"across c": 2.56, "along c": 2.4}, "birefringence_at_long_wavelengths": 0.067, "birefringence_at_589_nm": 0.155, "abbe_number": null, "onset_of_direct_absorption_at_1_per_μm_eV": 2.31, "onset_above_band_gap_eV": 0.06, "onset_of_direct_absorption_at_10_per_μm_eV": 2.43, "direct_absorption_at_589_nm_per_μm": 0, "efficiency_of_an_ideal_solar_cell_0.5_μm_thick_by_direct_absorption_percent": 15.3}, "structure": {"cell": {"a": 9.362, "c": 10.914}, "sites": [["Ca", "18f", 0.042, 0.2697, 0.204], ["Ir", "3a", 0, 0, 0], ["Ir", "3b", 0, 0, 0.5], ["O", "18f", 0.027, 0.1786, 0.8956], ["O", "18f", 0.027, 0.1861, 0.4035]], "relaxed_in": "r²SCAN", "starting_structure": "a calculated one from the Open Quantum Materials Database"}, "ground_state": {"method": "r²SCAN", "program": "dft", "energy_above_hull_meV_per_atom": 0, "magnetic_order": "ferrimagnetic"}, "notes_on_the_results": {"notes": ["Every transition is moved up by 1.19 eV, which makes the least direct gap 2.25 eV, as in HSE06. That is also its band gap.", "The transition across r²SCAN's least direct gap, at the zone-boundary point k = (0.5, 0, 0.5), is forbidden or nearly so: its Kane energy 2|p|²/m is under 0.01 eV. No transition at that point up to 3.0 eV higher has a mean Kane energy of 1 eV.", "The polarisations' onsets lie close together: their spread, from where one reaches 1 per μm to where all do, is 0.01 eV.", "Up to 9 eV, the mean ε₂, smoothed, has peaks of 3.6 at 2.6 eV, 10 at 3.8 eV, 2.0 at 5.6 eV and 5.6 at 7.4 eV.", "The mean index doesn't rise from 656 nm to 486, where it is 2.40 and 2.39, so it has no Abbe number.", "Sunlight (AM1.5G) offers 9.8 mA/cm² above the band gap of 2.25 eV, of which a film 500 nm thick on a mirror, with no reflection at its front, absorbs 8.5. With only the radiative loss of a perfect absorber with that gap, a film's efficiency would be 15.3%. That is as uncertain as the absorption near the edge.", "The shift exceeds the gap that it corrects, so the strength of the absorption near the edge is uncertain. Where that absorption is strong, the index is uncertain too, even at long wavelengths. In a magnet one shift for all transitions is crude, and those within an ion's own shell, which colour many such crystals, are missing. If p, d or f levels of Ir form a band edge, spin–orbit coupling mixes them, which can brighten a weak or forbidden transition, though not one that parity forbids.", "The remaining notes are on the crystal's structure and ground state.", "Its opposed Ir moments are equal, as in an antiferromagnet, and it counts as ferrimagnetic only because no symmetry relates their sites.", "Without a U, the gap in r²SCAN of a compound with moments on an open d shell can be several times too narrow."]}, "run_times": {"this_property": ["HSE06 single point (20 atoms, 32 k-points, spin-polarised): 54 s on 16 vCPUs (AMD EPYC).", "r²SCAN single point with independent-particle optics, 2 runs (20 atoms, 128 k-points, spin-polarised): 21 s (1 k-point for the optics, 66 empty bands) and 9.7 min (100 empty bands) on 16 vCPUs (AMD EPYC).", "Together these used 2.9 vCPU-hours."]}}